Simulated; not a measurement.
{"formula": "NaCaB5O6(OH)6·5H2O", "space_group": "P-1", "property": "relaxed structure and ground state", "method": {"name": "vdW-DF-cx", "program": "VASP 6.6.1", "in_general": "The crystal is relaxed with density functional theory in VASP, a plane-wave PAW code, using vdW-DF-cx, a nonlocal van der Waals functional, with spin. DFT starts from a learned potential's guess (PET-MAD or PET-OMat) where that lies near the starting structure, and from the starting structure too where the guess goes far. A few collinear magnetic orders are tried wherever a moment survives, and the relaxation keeps the starting symmetry unless such an order lowers it. All this is at 0 K, for perfectly ordered crystals, without zero-point energy, spin–orbit coupling or a Hubbard U. VASP gives the energies, forces and stresses, and our own optimiser moves the atoms and the cell, with the stress corrected for the finite cutoff."}, "structure": {"cell": {"a": 6.591, "b": 8.71, "c": 12.776, "alpha": 105.13, "beta": 90.47, "gamma": 108.25}, "sites": [["Na", "2i", 0.2461, 0.4732, 0.0001], ["Ca", "2i", 0.2988, 0.1427, 0.5251], ["H", "2i", 0.0309, 0.7874, 0.5556], ["H", "2i", 0.0946, 0.5852, 0.8391], ["H", "2i", 0.0644, 0.0833, 0.7063], ["H", "2i", 0.0978, 0.0941, 0.9198], ["H", "2i", 0.1274, 0.146, 0.1069], ["H", "2i", 0.119, 0.4036, 0.3294], ["H", "2i", 0.1285, 0.8232, 0.8179], ["H", "2i", 0.174, 0.4322, 0.6301], ["H", "2i", 0.2975, 0.0747, 0.7283], ["H", "2i", 0.3397, 0.1841, 0.9727], ["H", "2i", 0.2917, 0.5856, 0.4965], ["H", "2i", 0.3227, 0.8032, 0.0917], ["H", "2i", 0.3281, 0.8, 0.9639], ["H", "2i", 0.4224, 0.5347, 0.6452], ["H", "2i", 0.3919, 0.3587, 0.7995], ["H", "2i", 0.4923, 0.446, 0.1828], ["B", "2i", 0.1048, 0.6472, 0.2291], ["B", "2i", 0.2234, 0.7645, 0.4296], ["B", "2i", 0.2081, 0.1879, 0.2752], ["B", "2i", 0.3335, 0.9468, 0.2995], ["B", "2i", 0.4272, 0.8237, 0.7697], ["O", "2i", 0.0024, 0.485, 0.8608], ["O", "2i", 0.0609, 0.1121, 0.171], ["O", "2i", 0.075, 0.8415, 0.4959], ["O", "2i", 0.0954, 0.6243, 0.3322], ["O", "2i", 0.1385, 0.3109, 0.3538], ["O", "2i", 0.1889, 0.1848, 0.982], ["O", "2i", 0.2138, 0.7963, 0.2092], ["O", "2i", 0.2052, 0.0595, 0.3301], ["O", "2i", 0.2201, 0.1485, 0.7102], ["O", "2i", 0.2417, 0.7628, 0.8177], ["O", "2i", 0.311, 0.4362, 0.5975], ["O", "2i", 0.3462, 0.7034, 0.4954], ["O", "2i", 0.3833, 0.8975, 0.3948], ["O", "2i", 0.3936, 0.7743, 0.0238], ["O", "2i", 0.4309, 0.2659, 0.244], ["O", "2i", 0.4637, 0.9703, 0.7419], ["O", "2i", 0.4832, 0.4628, 0.853]], "relaxed_in": "vdW-DF-cx", "starting_structure": "a measured one from the Crystallography Open Database", "before_relaxation": {"space_group": "P-1", "cell": {"a": 6.678, "b": 8.816, "c": 12.87, "alpha": 104.98, "beta": 90.36, "gamma": 109.05}, "sites": [["Na", "2i", 0.2438, 0.4774, 0.0015], ["Ca", "2i", 0.3042, 0.1422, 0.5256], ["H", "2i", 0.025, 0.807, 0.545], ["H", "2i", 0.078, 0.555, 0.842], ["H", "2i", 0.088, 0.092, 0.718], ["H", "2i", 0.113, 0.12, 0.931], ["H", "2i", 0.122, 0.134, 0.127], ["H", "2i", 0.128, 0.379, 0.331], ["H", "2i", 0.147, 0.811, 0.813], ["H", "2i", 0.229, 0.439, 0.627], ["H", "2i", 0.285, 0.086, 0.73], ["H", "2i", 0.294, 0.192, 0.973], ["H", "2i", 0.302, 0.603, 0.478], ["H", "2i", 0.336, 0.798, 0.078], ["H", "2i", 0.338, 0.809, 0.979], ["H", "2i", 0.418, 0.513, 0.634], ["H", "2i", 0.421, 0.392, 0.816], ["H", "2i", 0.487, 0.445, 0.165], ["B", "2i", 0.1005, 0.6536, 0.23], ["B", "2i", 0.2166, 0.7656, 0.4263], ["B", "2i", 0.2179, 0.1891, 0.276], ["B", "2i", 0.3315, 0.9494, 0.2998], ["B", "2i", 0.4276, 0.8263, 0.7697], ["O", "2i", 0.0025, 0.4776, 0.8597], ["O", "2i", 0.0631, 0.1132, 0.1772], ["O", "2i", 0.0735, 0.842, 0.4932], ["O", "2i", 0.0888, 0.6299, 0.3308], ["O", "2i", 0.1639, 0.3183, 0.3531], ["O", "2i", 0.185, 0.1925, 0.9794], ["O", "2i", 0.2071, 0.8015, 0.211], ["O", "2i", 0.216, 0.065, 0.3323], ["O", "2i", 0.224, 0.1462, 0.7106], ["O", "2i", 0.2405, 0.7617, 0.813], ["O", "2i", 0.3302, 0.4293, 0.6021], ["O", "2i", 0.3317, 0.7008, 0.4915], ["O", "2i", 0.3792, 0.8976, 0.3934], ["O", "2i", 0.3893, 0.7748, 0.0235], ["O", "2i", 0.4333, 0.2591, 0.2398], ["O", "2i", 0.4664, 0.9711, 0.7424], ["O", "2i", 0.487, 0.4707, 0.8586]]}}, "values": {"volume_Å3_per_atom": 8.36, "density_g_per_cm3": 2.01, "formation_energy_eV_per_atom": -1.669, "band_gap_eV": 5.38, "least_direct_gap_eV": 5.44, "magnetic_order": "none"}, "measured": ["Measured at an unlisted temperature: a = 6.678 Å, b = 8.816 Å, c = 12.870 Å, α = 104.98°, β = 90.36° and γ = 109.05° (Ghose et al., American Mineralogist 63, 160, 1978; COD 9000600). The relaxed volume is 2.8% smaller. In the measured cell, the relaxed fractional coordinates put every atom but H within 0.18 Å of its measured place, and every H within 0.36 Å. A measured place of H is often rough, above all where it was found with X-rays, which hardly see H and put it too near the atom that it is bonded to."], "notes_on_the_results": {"notes": ["Relaxed NaCaB₅O₆(OH)₆·5H₂O: space group P-1, 80 atoms in the primitive cell, 8.36 Å³ per atom, 2.01 g/cm³", "Neighbours: Na has 6 O at 2.37 to 2.46 Å [NaO₆ octahedron, angles 82 to 107°]. Ca has 8 O at 2.36 to 2.56 Å [1 more O at 3.26 Å]. H1, H3, H4, H6, H8, H13, H14, H15 and H16 have 1 O at 0.98 to 1.00 Å, and face 1 O at 1.79 to 1.97 Å (O–H···O 153 to 176°). H2, H5, H7, H9, H10 and H12 have 1 O at 1.00 to 1.04 Å, and face 1 O at 1.52 to 1.74 Å (O–H···O 162 to 173°). H11 has 1 O at 0.98 Å, and faces 1 O at 2.09 Å (O–H···O 140°). B1 and B5 have 3 O at 1.36 to 1.39 Å. B2, B3 and B4 have 4 O at 1.46 to 1.52 Å. O1 has 1 H at 1.00 Å, 1 B at 1.39 Å and 2 Na at 2.43 and 2.46 Å. O2, O5 and O10 have 1 H at 0.98 to 1.04 Å and 1 B at 1.39 to 1.51 Å. O3 has 1 H at 1.00 Å, 1 B at 1.50 Å and 2 Ca at 2.50 and 2.53 Å. O4, O7, O15 and O16 have 2 B at 1.36 to 1.52 Å (119 to 123° apart). O6 and O14 have 2 H at 0.98 to 1.00 Å (106 to 110° apart) and 1 Na at 2.37 to 2.43 Å. O8 has 2 B at 1.46 and 1.47 Å (123° apart) and 1 Ca at 2.42 Å. O9 and O11 have 2 H at 0.99 to 1.00 Å (105 to 106° apart) and 1 Ca at 2.42 to 2.46 Å. O12 has 1 H at 0.98 Å, 1 B at 1.46 Å and 1 Ca at 2.36 Å. O13 has 2 B at 1.46 and 1.47 Å (121° apart) and 2 Ca at 2.48 and 2.56 Å. O17 has 2 H at 0.99 Å (106° apart) and 2 Na at 2.41 and 2.46 Å (Na–O–Na 83°). The shortest Na–Na distance is 3.23 Å and Ca–Ca 3.89 Å.", "The strongest bonds, judged by their lengths, form layers, and the shortest contact between those is H–O at 1.64 Å. Between atoms other than H it is O–O at 2.64 Å.", "DFT ends in this structure both from the starting structure and from a learned potential's guess.", "Formation energy: −1.669 eV per atom, from bcc Na (space group Im-3m), fcc Ca (space group Fm-3m), H₂ molecules, α-rhombohedral B (space group R-3m) and O₂ molecules.", "Magnetism: no moments survive from a start with parallel spins.", "Band gap (vdW-DF-cx): 5.38 eV, indirect, from the zone-boundary point k = (0, 0.5, −0.5) to Γ. The least direct gap is 5.44 eV, at Γ. Here k is in the reciprocal axes of the conventional cell."]}, "run_times": {"this_calculation": ["The learned potential PET-MAD, first guess at the structure, which DFT may not use (80 atoms): 41 s on 4 vCPUs (AMD EPYC).", "VASP, vdW-DF-cx single point, 2 runs (80 atoms, 8 k-points, spin-polarised, light settings): 5.3 to 8.2 min each on 32 vCPUs.", "The learned potential PET-OMat, finite-difference Hessian to precondition DFT's relaxation, 5 runs (80 atoms): 43 to 58 s each on 4 vCPUs, summing to 4.4 min.", "VASP, vdW-DF-cx relaxation, 4 runs (80 atoms): from 11 min (6 k-points, 4 steps) to 61 min (8 k-points, 17 steps) on 32 vCPUs, summing to 2.1 h.", "VASP, vdW-DF-cx relaxation, unconverged (80 atoms, 6 k-points, 26 steps): 71 min on 32 vCPUs (AMD EPYC).", "VASP, vdW-DF-cx single point with band energies (80 atoms, 18 k-points, bands at 130 k-points): 37 min on 32 vCPUs (Intel Xeon).", "Together these used 132 vCPU-hours."]}}